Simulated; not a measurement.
{"formula": "Rb3Ca2PaS6", "space_group": "C2/m", "property": "spin–orbit splittings at the band edges", "method": {"name": "r²SCAN with spin–orbit coupling", "program": "dft", "known_error": "In our tests on 11 semiconductors with no atom heavier than tellurium, r²SCAN's split-off energies were typically 5% under the measured ones (in Carrier and Wei, arXiv:cond-mat/0403409), while its gaps are usually too narrow, and its spin splittings have had only one test against measurement (Sakano et al., arXiv:1205.3005)."}, "notes": ["The bands, and so the gap, were made self-consistent with spin–orbit coupling, with no atom moved.", "The crystal has an inversion, which with time reversal keeps every level twofold, so no band's spins are split.", "Coordinates of k are in the reciprocal axes of the conventional cell.", "The remaining notes are on the crystal's structure and ground state.", "Few compounds of Pa have been made, so a missing competing phase is likelier than usual.", "The gap in r²SCAN+rVV10 is typically 20 to 30% too narrow, by our tests.", "With spin–orbit coupling a gap in r²SCAN+rVV10 is usually too narrow, so it needn't be nearer the real one than the gap without."], "structure": {"cell": {"a": 7.111, "b": 12.304, "c": 7.938, "beta": 107.28}, "sites": [["Rb", "2a", 0, 0, 0], ["Rb", "4g", 0, 0.3265, 0], ["Ca", "4h", 0, 0.166, 0.5], ["Pa", "2d", 0, 0.5, 0.5], ["S", "4i", 0.2533, 0, 0.6967], ["S", "8j", 0.2213, 0.3433, 0.694]], "relaxed_in": "r²SCAN+rVV10", "starting_structure": "a calculated one from the Alexandria database"}, "values": {"r²SCAN_gap_without_the_coupling_eV": 2.45, "r²SCAN_gap_with_the_coupling_eV": 2.33, "valence_top_at": "near k = (0.08, 1, 0.38)", "conduction_bottom_at": "zone-boundary point k = (0, 1, 0.5)", "valence_spin_splitting_meV": 0, "valence_spin_splitting_coefficient_α_eV_Å": 0, "conduction_spin_splitting_meV": 0, "conduction_spin_splitting_coefficient_α_eV_Å": 0}, "ground_state": {"method": "r²SCAN+rVV10", "program": "dft", "energy_above_hull_meV_per_atom": 0, "magnetic_order": "none"}, "notes_on_the_results": {"notes": ["Without the coupling, neither edge is a threefold level that lies clear of the other bands, so no split-off energy is given."]}, "run_times": {"this_property": ["r²SCAN single point, 2 runs (12 atoms): 12 s (30 k-points) and 24 s (135 k-points) on 4 vCPUs (Intel Xeon).", "r²SCAN single point with band energies (12 atoms, 30 k-points, bands at 69 k-points): 8 s on 16 vCPUs (AMD EPYC).", "r²SCAN single point with band energies (12 atoms, 30 k-points, bands at 29 k-points): 18 s on 4 vCPUs (Intel Xeon).", "r²SCAN+SOC single point with band energies (12 atoms, 30 k-points, with a search for the band edges over many further k-points): 23 s on 16 vCPUs (AMD EPYC).", "Together these used 12 vCPU-minutes."]}}